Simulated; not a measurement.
{"formula": "Ca3(BO3)P", "space_group": "P6_3/mmc", "property": "dielectric response", "method": {"name": "r²SCAN perturbation theory, at 0 K", "program": "dft", "known_error": "In our tests against measurements, in r²SCAN, electronic permittivities of main-group and closed-shell compounds were typically 4% too high (65 crystals), and static ones under 20 were 4% off (85, mostly measured at room temperature)."}, "notes": ["The indices and the reflectance, at normal incidence, hold well below the gap and above the vibrations, and the polarisability is by Clausius and Mossotti's relation. A single permittivity is a mean over directions, and the single index and the reflectance follow from the mean electronic permittivity. The principal indices are listed lowest first, and the birefringence is their spread.", "Tensors have x along a and y in the plane of a and b, and a Born tensor is that of the atom at its site's listed position, with a row for each direction of the field. An element's sites are numbered in the structure's order.", "The listed frequencies are harmonic, at Γ and transverse, with each degenerate set given once. Stability away from Γ wasn't calculated.", "The remaining notes are on the crystal's structure and ground state.", "The gap in r²SCAN is typically 20 to 30% too narrow, by our tests."], "values": {"static_permittivity": 13.3, "electronic_permittivity": 4.56, "ionic_permittivity": 8.75, "refractive_index": 2.14, "principal_refractive_indices": [2.056, 2.174, 2.174], "birefringence": 0.118, "reflectance_below_the_gap": 0.131, "electronic_polarisability_Å3_per_formula_unit": 17.0, "static_permittivity_tensor": [[15.1, 0, 0], [0, 15.1, 0], [0, 0, 9.73]], "electronic_permittivity_tensor": [[4.73, 0, 0], [0, 4.73, 0], [0, 0, 4.23]], "born_charges_e": [{"site": "Ca1", "mean": 2.34, "tensor": [[2.17, 0, 0], [0, 2.17, 0], [0, 0, 2.67]]}, {"site": "Ca2", "mean": 2.32, "tensor": [[2.34, 0, 0], [0, 2.34, 0], [0, 0, 2.28]]}, {"site": "B", "mean": 2.28, "tensor": [[3.06, 0, 0], [0, 3.06, 0], [0, 0, 0.7]]}, {"site": "P", "mean": -2.67, "tensor": [[-2.77, 0, 0], [0, -2.77, 0], [0, 0, -2.47]]}, {"site": "O", "mean": -2.19, "tensor": [[-2.08, 0, 0], [0, -2.69, 0], [0, 0, -1.82]]}], "infrared_active_frequencies_cm-1": [159, 198, 209, 241, 249, 305, 605, 724, 1306], "permittivity_that_each_adds": [3.7, 0.01, 0.22, 2.76, 1.36, 0.38, 0.03, 0.08, 0.22], "other_optical_frequencies_cm-1": [83, 121, 121, 126, 126, 173, 178, 211, 221, 225, 246, 249, 251, 284, 311, 382, 606, 750, 1001, 1001, 1307], "highest_polar_longitudinal_frequency_cm-1": 1353}, "structure": {"cell": {"a": 5.052, "c": 11.87}, "sites": [["Ca", "2b", 0, 0, 0.25], ["Ca", "4f", "1/3", "2/3", 0.6029], ["B", "2c", "1/3", "2/3", 0.25], ["P", "2a", 0, 0, 0], ["O", "6h", 0.4895, 0.979, 0.25]], "relaxed_in": "r²SCAN", "starting_structure": "a calculated one, made by putting other elements into a structure from the Materials Project or the Crystallography Open Database and relaxing it with the learned potential PET-OMat"}, "ground_state": {"method": "r²SCAN", "program": "dft", "energy_above_hull_meV_per_atom": 0, "magnetic_order": "none"}, "notes_on_the_results": {"notes": ["Of the 8.75 that the ions add to the mean permittivity, 3.70 comes from the vibration at 159 cm⁻¹ (kinetic energy 85% P and 13% Ca), 2.76 from that at 241 cm⁻¹ (55% O and 36% Ca) and 1.36 from that at 249 cm⁻¹ (60% P and 36% Ca). The polar vibrations' mean frequency, weighted by what each adds and taken over inverse squares, is 197 cm⁻¹.", "The lowest optical vibration's kinetic energy is 65% Ca and 28% O, and the highest one's 74% B and 26% O.", "The structure's symmetry forbids piezoelectricity."]}, "run_times": {"this_property": ["r²SCAN DFPT Γ-point phonons, permittivity and Born charges with their ground state (16 atoms, 81 k-points, further k-points of its own for the field's response): 45 s on 16 vCPUs (Intel Xeon)."]}}